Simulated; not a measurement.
{"formula": "HfTe2", "space_group": "P-3m1", "property": "sound speeds, the Debye temperature, and rough estimates of the thermal conductivity", "method": {"name": "Christoffel's equation for sound, starting from the crystal as relaxed in SCAN", "program": "VASP 6.6.1", "run_in": "SCAN", "by_quantity": ["Debye temperature, longitudinal speed of sound, transverse speed of sound: SCAN, from the elastic constants"], "in_general": "The elastic constants, from strained cells in the ground state's own method, give the speeds and the Debye temperature. Cahill's model gives the conductivity of a glass, and Slack's formula a rough one for the crystal, with no scattering calculated and the anharmonicity guessed from Poisson's ratio. In our test on 51 measured crystals, with r²SCAN's elastic constants, Slack's was typically off by a factor of 2.6, either way. The ground state's own program gives the stresses. Our own scripts fit the elastic constants to them, and apply the published formulas.", "caveats": ["SCAN has no long-range dispersion forces, so any speed that rests on contacts between neutral layers, chains or molecules is unsure."]}, "notes": ["SCAN has no long-range dispersion forces, so any speed that rests on contacts between neutral layers, chains or molecules is unsure."], "values": {"longitudinal_sound_speed_of_a_polycrystal_in_km/s": 2.35, "shear_sound_speed_of_a_polycrystal_in_km/s": 1.46, "Debye_mean_of_the_sound_speeds_in_km/s": 1.5, "highest_sound_speed_in_any_direction_in_km/s": 3.07, "lowest_sound_speed_in_any_direction_in_km/s": 1.07, "acoustic_impedance_of_a_polycrystal_in_MRayl": 17.9, "Debye_temperature_from_the_elastic_constants_in_K": 142, "least_lattice_thermal_conductivity_at_300_K_by_Cahill's_model_in_W/(m_K)": 0.29, "lattice_thermal_conductivity_at_300_K_by_Slack's_formula_in_W/(m_K)": null}, "structure": {"cell": {"a": 3.97, "c": 6.933}, "sites": [["Hf", "1a", 0, 0, 0], ["Te", "2d", "1/3", "2/3", 0.251]], "relaxed_in": "SCAN", "starting_structure": "a calculated one from the Materials Project"}, "notes_on_the_results": {"notes": ["Sound, from the elastic constants by VASP's SCAN: in a polycrystal 2.35 km/s lengthwise and 1.46 in shear, from a bulk modulus of 20.5 GPa, a shear modulus of 16.2 GPa and a density of 7.61 g/cm³. Its acoustic impedance is 17.9 MRayl.", "The three waves' speeds in km/s are 3.07, 1.99 and 1.07 along a; 1.73, 1.09 and 1.09 along c. Over all directions they range from 1.07 to 3.07.", "Debye temperature: 142 K, from a mean speed of 1.50 km/s, which is over the single crystal's directions and weights the slowest waves most.", "Cahill's model gives 0.29 W/(m K) at 300 K for the conductivity that its lattice would have as a glass, which is roughly the least that it could have.", "In SCAN it is a metal, whose electrons carry and scatter heat, so Slack's estimate is left out."]}, "run_times": {"this_calculation": ["The learned potential PET-OMat, finite-difference Hessian to precondition DFT's relaxation, 4 runs (3 atoms): 9 to 10 s each on 4 vCPUs (AMD EPYC), summing to 38 s.", "VASP, SCAN relaxation in a fixed cell for the elastic constants, 4 runs (3 atoms, 3,971 k-points, 3 steps): 5.3 to 7.0 min each on 32 vCPUs, summing to 26 min.", "Together these used 14 vCPU-hours."]}}